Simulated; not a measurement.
{"formula": "BaY4Te6", "space_group": "Cmcm", "property": "Bader charges", "method": {"name": "r²SCAN+rVV10, with Bader's analysis of the density", "program": "our DFT code", "known_error": "In our tests on over 100 crystals, our DFT code's and VASP's mean charges of an element differed by 0.01 e in the median, and by about 0.3 e at most, in perchlorates, where our DFT code's match a calculation with all the electrons."}, "notes": ["Sites are numbered by element in the order of the structure's list, and are given only where an element's atoms differ by 0.05 e or more.", "A Bader charge is not an oxidation state: in a salt it's usually smaller, and in an alloy it also counts how the atoms share the space.", "Our own script averages the atoms' charges, and gives any maximum of the density on a bond between two like atoms of a non-metal or metalloid to those atoms.", "Electrons between the atoms, as in an electride, count as an atom's unless the density has a maximum there.", "The values leave out spin–orbit coupling."], "structure": {"cell": {"a": 4.422, "b": 14.361, "c": 22.63}, "sites": [["Ba", "4c", 0, 0.1605, 0.25], ["Y", "8f", 0, 0.0923, 0.6251], ["Y", "8f", 0, 0.3592, 0.537], ["Te", "4a", 0, 0, 0], ["Te", "4c", 0, 0.8404, 0.25], ["Te", "8f", 0, 0.2675, 0.0883], ["Te", "8f", 0, 0.4553, 0.6571]], "relaxed_in": "r²SCAN+rVV10", "starting_structure": "a calculated one from the Alexandria database"}, "values": {"mean_charges_e": {"Ba": 1.4, "Y": 1.74, "Te": -1.4}, "charges_of_unlike_sites_e": {"Y1": 1.79, "Y2": 1.7, "Te1": -1.55, "Te2": -1.25, "Te3": -1.49, "Te4": -1.3}, "mean_basin_volumes_Å3": {"Ba": 27.9, "Y": 17.0, "Te": 43.9}}, "ground_state": {"method": "r²SCAN+rVV10", "program": "our DFT code", "energy_above_hull_meV_per_atom": 27, "magnetic_order": "none"}, "run_times": {"this_property": ["Our DFT code, r²SCAN+rVV10 single point with Bader charges (22 atoms, 160 k-points): 97 s on 16 vCPUs (Intel Xeon)."]}}